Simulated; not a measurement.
{"title": "On β-ZrF₄(100), one Zr atom takes 1 hfac in exchange for the surface's halide", "sort": "ligand exchange", "process": "A model of a step in thermal atomic layer etching. Materials and reagents are varied systematically, so this pair needn't be a known or workable etch.", "surface": "β-ZrF₄(100). The reacting atom is one of the top Zr atoms, chosen for its low coordination. It starts with 6 F as neighbours, of which 1 F is terminal.", "notation": "Each energy is that of its equation's right side less the left, so it's negative where energy is released. What isn't in square brackets is a gas. hfac is hexafluoroacetylacetonate.", "series": [{"series": "On fluorides and fluorinated surfaces, a metal atom takes 1 hfac in exchange for the surface's halide", "what_changes": "the surface", "here": "β-ZrF₄(100)"}, {"series": "On surfaces of ZrF₄, a metal atom takes 1 hfac in exchange for the surface's halide", "what_changes": "the face or the site", "here": "β-ZrF₄(100)"}, {"series": "On β-ZrF₄(100), one Zr atom takes 1 of an anionic ligand in exchange for the surface's halide", "what_changes": "the ligand", "here": "hfac"}, {"series": "On β-ZrF₄(100), one Zr atom takes one hfac after another", "what_changes": "their number", "here": 1}], "method": {"slab": "The slab was cut from the crystal, at r²SCAN+rVV10's lattice, as a stoichiometric and nonpolar one whose ending the learned potential PET-MAD chose. Both its sides were relaxed in r²SCAN+rVV10 before its lowest atoms were held. For this record DFT relaxed all but the 54 held atoms of the slab's 160 (Zr₃₂F₁₂₈), in a periodic cell of 12.59 by 12.59 Å at 75° (1.54 nm²) that is 32.5 Å high.", "dft": "Plane-wave PAW DFT in our DFT code, with a cutoff of 570 eV (around which the plane waves fade out), the Γ point alone, Gaussian smearing of 0.02 eV and a dipole correction. Each gas is one molecule in a box, at the same cutoff. Structures were converged on r²SCAN+rVV10's own forces, to 0.03 eV/Å unless a doubt says otherwise, by our optimiser, in which a learned potential only chooses the next point. Each energy is then a single point with a search for lower electronic states, magnetic ones included. The values in HSE06-D3(BJ), rev-vdW-DF2, RPBE and ωB97M-V are such single points on r²SCAN+rVV10's structures, and not those methods' own minima or saddles. RPBE has no dispersion term, so can put a state that dispersion binds, as it does a large adsorbed molecule, far too high.", "search": "Each changed surface was searched with the potential PET-MAD-S 1.6, learned from r²SCAN without spin, with D3(BJ) added, in 144 to 480 relaxations from random starts, short hot dynamics, ligands placed anew and hops of anions. Only forms in which every ligand is whole and bonded to the reacting atom, and no other metal atom has moved by over 1.6 Å, were counted. Those counts include a deeper search, from new starts and with more moves of anions, for the surface without its Zr atom and 4 F. The vacancy was also searched without the limit on moves, which gained 0.1 eV at most. Molecules' shapes and spins were searched with the learned potential OrbMol-v2. DFT relaxed the lowest one or few of each, and its own lowest is given. A lower form may exist.", "crystal": "The bulk crystal is ZrF₄ in the space group C2/c, relaxed in r²SCAN+rVV10, with a 3×3×4 mesh of k-points."}, "known_errors": ["This sort missed our check against the temperatures at which chlorosilanes and TiCl₄ begin to etch fluoride powders, which tests only an order. Over 17 cases, the energy of an atom's whole removal from one flat face in r²SCAN+rVV10 put 28 of 38 like pairs (74%) in the measured order, where the mark was 75% and chance gives 50%. Those cases rest on seven slabs, and no other ligand or sort of surface was tested.", "A search with twice the effort and another seed led DFT to a form of one of the changed surfaces over 0.1 eV lower in 11 of 46 repeated cases (by up to 1.33 eV). Those repeats were made without any deeper search. On halides, slabs with 1.5 to 2.1 times the atoms changed 12 cases' energies by 0.076 eV on average (2.1% of their mean size), and by at most 0.22. VASP, on the same structures and where it found the same total moments, changed 26 cases' energies by 0.035 eV on average (1.3% of their mean size), and by at most 0.18. A finer k-mesh changed 24 cases' energies by 0.007 eV on average (0.2% of their mean size), and by at most 0.08.", "With two or more ligands on the atom, one search alone can miss a far lower form. ", "Molecules and crystals passed our check of the changes between like cases, against measured or tabulated enthalpies, which include the vibrations that these energies lack. r²SCAN+rVV10's mean errors, with their shares of the enthalpies' mean size, were 0.17 eV (5%) for 19 sublimations of halides, 0.10 eV (9%) for 13 gaseous dimers and adducts, 0.31 eV (33%) for 9 gas reactions that each exchange two to four F for Cl (half of it from InF₃ alone) and 0.33 eV (35%) for 4 reactions that form gaseous acetylacetonates. In the first two groups its values mostly lie above the enthalpies. On r²SCAN+rVV10's structures the four shares were 4, 8, 50 and 52% in HSE06-D3(BJ); 11, 10, 39 and 46% in rev-vdW-DF2; 43, 42, 41 and 53% in RPBE; 4, 5, 35 and 24% in ωB97M-V.", "Energies are electronic ones, extrapolated to no smearing, with no zero-point, thermal or entropy terms and no spin–orbit coupling. They hold for this slab and coverage, and the slab's size wasn't varied for this case.", "These are differences between minima. No barrier was calculated, nor any decomposition of the ligands, and each gas is the one written molecule, though some would condense or form larger ones."], "values": [{"quantity": "energy to take up the last ligand from its acid", "definition": "[the starting surface] + Hhfac → [the surface with 1 hfac on its Zr atom and 1 F fewer] + HF", "eV": {"r²SCAN+rVV10": -0.7, "HSE06-D3(BJ)": -0.58, "rev-vdW-DF2": -0.4, "RPBE": 0.62, "ωB97M-V": -0.74}, "agreement": "The 4 methods with dispersion agree on the sign, and span 0.34 eV, or 49% of r²SCAN+rVV10's value. RPBE, without dispersion, has the opposite sign to r²SCAN+rVV10."}, {"quantity": "energy for the atom to leave with its ligands", "definition": "[the surface with 1 hfac on its Zr atom and 1 F fewer] → [the surface without its Zr atom and 4 F] + ZrF₃(hfac)", "eV": {"r²SCAN+rVV10": 4.07, "HSE06-D3(BJ)": 3.61, "rev-vdW-DF2": 2.99, "RPBE": 0.27, "ωB97M-V": 4.11}, "agreement": "The 4 methods with dispersion agree on the sign, and span 1.12 eV, or 28% of r²SCAN+rVV10's value. RPBE, without dispersion, has the same sign as r²SCAN+rVV10."}, {"quantity": "energy for the atom to leave as its plain halide", "definition": "[the starting surface] → [the surface without its Zr atom and 4 F] + ZrF₄", "eV": {"r²SCAN+rVV10": 3.45, "HSE06-D3(BJ)": 3.1, "rev-vdW-DF2": 2.56, "RPBE": 0.65, "ωB97M-V": 3.49}, "agreement": "The 4 methods with dispersion agree on the sign, and span 0.93 eV, or 27% of r²SCAN+rVV10's value. RPBE, without dispersion, has the same sign as r²SCAN+rVV10."}, {"quantity": "energy of the whole removal from this site", "definition": "[the starting surface] + Hhfac → [the surface without its Zr atom and 4 F] + ZrF₃(hfac) + HF", "eV": {"r²SCAN+rVV10": 3.36, "HSE06-D3(BJ)": 3.03, "rev-vdW-DF2": 2.59, "RPBE": 0.89, "ωB97M-V": 3.37}, "agreement": "The 4 methods with dispersion agree on the sign, and span 0.78 eV, or 23% of r²SCAN+rVV10's value. RPBE, without dispersion, has the same sign as r²SCAN+rVV10."}, {"quantity": "energy of the whole removal from the bulk crystal", "definition": "[one Zr atom's share of the bulk crystal] + Hhfac → ZrF₃(hfac) + HF", "eV": {"r²SCAN+rVV10": 2.51, "HSE06-D3(BJ)": 2.22, "rev-vdW-DF2": 1.91, "RPBE": 0.61, "ωB97M-V": 2.5}, "agreement": "The 4 methods with dispersion agree on the sign, and span 0.60 eV, or 24% of r²SCAN+rVV10's value. RPBE, without dispersion, has the same sign as r²SCAN+rVV10."}], "states": {"about": "All of these are r²SCAN+rVV10's, unless a key names another method. An atom's number is its place in the cell, and a bonded neighbour is any atom within about 1.3 times the sum of the covalent radii. A slab's gap and edges are those of the whole thin slab at its k-points, surface states and underside included, so they aren't the material's own. Where a molecule has no bound empty level, its LUMO is a state of its box. The dipole is the whole cell's, and is positive where its positive end is on top. Numbers differ from state to state. Positions are those of the reacting atom, its ligands and their bonded neighbours, or of the atoms around a vacancy, with the vacuum along +z.", "each": [{"state": "the starting surface", "formula": "Zr₃₂F₁₂₈", "bonded_neighbours_Å": {"Zr25": "F143 1.87, F133 2.02, F110 2.03, F119 2.04, F124 2.05, F116 2.12"}, "bonds_that_tie_it_to_the_surface_Å": {"Zr25": [2.02, 2.03, 2.04, 2.05, 2.12]}, "bader_charges_e": {"Zr25": 2.88}, "gap_eV": {"r²SCAN+rVV10": 5.56, "HSE06-D3(BJ)": 7.06}, "band_edges_from_the_vacuum_eV": {"r²SCAN+rVV10": {"highest_filled": -10.82, "lowest_empty": -5.26}, "HSE06-D3(BJ)": {"highest_filled": -11.98, "lowest_empty": -4.92}}, "dipole_e_Å": 0.01, "positions_Å": "Zr25 15.18 11.83 17.91; F110 17.09 11.22 18.23; F116 15.98 12.85 16.23; F119 13.26 11.81 17.20; F124 15.23 10.32 16.52; F133 14.82 13.74 18.44; F143 14.66 11.03 19.52"}, {"state": "the surface with 1 hfac on its Zr atom and 1 F fewer", "formula": "Zr₃₂C₅HO₂F₁₃₃", "other_starts_relaxed_by_dft_lie_higher_by_eV": [0.25, 0.33, 0.42], "bonded_neighbours_Å": {"Zr25": "F119 2.04, F142 2.05, F110 2.07, F116 2.07, F124 2.10, O160 2.10, O172 2.11"}, "bonds_that_tie_it_to_the_surface_Å": {"Zr25": [2.04, 2.05, 2.07, 2.07, 2.1]}, "ligands'_bonds_to_metal_atoms_Å": ["hfac: O160–Zr25 2.10, O172–Zr25 2.11"], "rise_from_its_starting_place_Å": 0.01, "bader_charges_e": {"Zr25": 2.87, "O160": -1.2, "O172": -1.21, "sum over the ligands": -0.6}, "gap_eV": {"r²SCAN+rVV10": 3.57, "HSE06-D3(BJ)": 4.41}, "band_edges_from_the_vacuum_eV": {"r²SCAN+rVV10": {"highest_filled": -8.39, "lowest_empty": -4.83}, "HSE06-D3(BJ)": {"highest_filled": -8.92, "lowest_empty": -4.51}}, "dipole_e_Å": 0.48, "positions_Å": "Zr25 15.18 11.87 17.91; F110 17.08 11.10 18.10; F116 16.02 12.87 16.31; F119 13.25 11.63 17.29; F124 15.26 10.39 16.42; F142 14.34 13.73 18.16; O160 15.84 12.53 19.80; C161 16.28 11.88 20.79; C162 17.09 12.73 21.78; F163 18.14 13.24 21.14; F164 16.33 13.72 22.24; F165 17.53 12.01 22.81; C166 16.06 10.53 21.04; C167 15.22 9.80 20.20; C168 14.82 8.37 20.59; F169 13.66 8.42 21.27; F170 14.64 7.62 19.51; F171 15.74 7.81 21.37; O172 14.66 10.23 19.14; H173 16.48 10.06 21.91"}, {"state": "Hhfac", "formula": "C₅H₂O₂F₆", "bonded_neighbours_Å": {"H1": "O14 1.01"}, "bader_charges_e": {"H1": 0.65, "O14": -1.16}}, {"state": "HF", "formula": "HF", "bonded_neighbours_Å": {"H1": "F2 0.92"}, "bader_charges_e": {"H1": 0.72, "F2": -0.72}}, {"state": "the surface without its Zr atom and 4 F", "formula": "Zr₃₁F₁₂₄", "other_starts_relaxed_by_dft_lie_higher_by_eV": [0.0, 0.06, 0.11, 0.2], "bonded_neighbours_Å": {"F121": "Zr27 1.91", "F129": "Zr24 1.89", "F109": "Zr21 1.89", "Zr24": "F139 1.89, F129 1.89, F114 2.02, F115 2.12, F140 2.15, F120 2.17", "Zr21": "F109 1.89, F137 1.89, F138 2.05, F110 2.08, F112 2.13, F124 2.15", "Zr23": "F144 1.86, F111 2.04, F113 2.07, F116 2.07, F132 2.08, F123 2.09", "Zr26": "F89 2.03, F69 2.04, F120 2.05, F91 2.05, F67 2.09, F131 2.10, F128 2.11", "F116": "Zr23 2.07, Zr7 2.21"}, "gap_eV": {"r²SCAN+rVV10": 5.34, "HSE06-D3(BJ)": 6.87}, "dipole_e_Å": -0.05, "positions_Å": "Zr21 18.72 9.60 18.00; Zr23 11.12 11.19 16.97; Zr24 13.94 15.61 17.89; Zr26 16.74 14.57 15.05; F109 17.22 10.01 19.06; F116 12.07 10.85 15.17; F121 15.20 10.43 16.27; F129 13.27 13.93 18.42"}, {"state": "ZrF₃(hfac)", "formula": "ZrC₅HO₂F₉", "other_starts_relaxed_by_dft_lie_higher_by_eV": [0.06], "bonded_neighbours_Å": {"Zr1": "F3 1.90, F2 1.90, F4 1.90, O17 2.14, O5 2.20"}, "bader_charges_e": {"Zr1": 2.76, "F2": -0.68, "F3": -0.68, "F4": -0.69, "O5": -1.22, "O17": -1.23}, "homo_lumo_gap_eV": {"r²SCAN+rVV10": 3.57, "HSE06-D3(BJ)": 4.41}, "positions_Å": "Zr1 11.34 10.57 9.67; F2 11.42 11.13 11.48; F3 12.55 9.18 9.24; F4 12.16 12.06 8.80; O5 9.87 9.05 10.25; C6 8.70 8.76 9.91; C7 8.10 7.56 10.66; F8 8.87 6.48 10.49; F9 6.86 7.27 10.24; F10 8.03 7.83 11.97; C11 7.94 9.42 8.94; C12 8.49 10.50 8.27; C13 7.67 11.23 7.20; F14 6.45 10.70 7.04; F15 7.52 12.52 7.55; F16 8.31 11.18 6.03; O17 9.65 10.99 8.44; H18 6.94 9.09 8.71"}, {"state": "ZrF₄", "formula": "ZrF₄", "bonded_neighbours_Å": {"Zr1": "F5 1.90, F3 1.90, F2 1.90, F4 1.90"}, "bader_charges_e": {"Zr1": 2.75, "F5": -0.69}}]}, "run_times": ["r²SCAN+rVV10 relaxation in our DFT code, with the learned potential PET-MAD choosing the steps, 15 runs (155 to 173 atoms): 52 to 238 s each on 16 vCPUs (AMD EPYC).", "r²SCAN+rVV10 single point in our DFT code, with a search for lower electronic states, 15 runs (155 to 173 atoms): 105 to 274 s each on 16 vCPUs (AMD EPYC).", "search for low forms with the learned potential PET-MAD and D3(BJ), 3 runs (155 to 173 atoms): 2,077 to 3,396 s each on 16 vCPUs (AMD EPYC, Intel Xeon).", "search for low forms with the learned potential PET-MAD and D3(BJ), 3 runs (155 to 160 atoms): 2,904 to 3,748 s each on 32 vCPUs (AMD EPYC).", "rev-vdW-DF2 single point in our DFT code, with a search for lower electronic states, 4 runs (155 to 173 atoms): 51 to 73 s each on 16 vCPUs (AMD EPYC).", "RPBE single point in our DFT code, with a search for lower electronic states, 4 runs (155 to 173 atoms): 42 to 65 s each on 16 vCPUs (AMD EPYC).", "HSE06-D3(BJ) single point in our DFT code, with a search for lower electronic states, 3 runs (155 to 173 atoms): 21 to 27 s each on one H200.", "ωB97M-V single point in our DFT code, with a search for lower electronic states, 2 runs (160 to 173 atoms): 59 to 81 s each on one H200.", "search for a molecule's low forms with the learned potential OrbMol-v2, 4 runs (2 to 18 atoms): 13 to 82 s each on 8 vCPUs (AMD EPYC, Intel Xeon).", "r²SCAN+rVV10 relaxation of a molecule in our DFT code, with the learned potential OrbMol-v2 choosing the steps, 5 runs (2 to 18 atoms): 12 to 40 s each on 16 vCPUs (AMD EPYC).", "r²SCAN+rVV10 single point of a molecule in our DFT code, with a search for lower electronic states, 3 runs (15 to 18 atoms): 29 to 68 s each on 16 vCPUs (AMD EPYC).", "rev-vdW-DF2 single point of a molecule in our DFT code, with a search for lower electronic states, 2 runs (15 to 18 atoms): 20 to 31 s each on 16 vCPUs (AMD EPYC).", "RPBE single point of a molecule in our DFT code, with a search for lower electronic states, 2 runs (15 to 18 atoms): 13 to 21 s each on 16 vCPUs (AMD EPYC).", "HSE06-D3(BJ) single point of a molecule in our DFT code, with a search for lower electronic states, 2 runs (5 to 15 atoms): 12 to 19 s each on one H200.", "ωB97M-V single point of a molecule in our DFT code, with a search for lower electronic states, 2 runs (5 to 15 atoms): 14 to 22 s each on one H200.", "r²SCAN+rVV10 single point of a molecule in our DFT code, with a search for lower electronic states, 2 runs (2 to 5 atoms): 32 to 44 s each on 8 vCPUs (AMD EPYC).", "rev-vdW-DF2 single point of a molecule in our DFT code, with a search for lower electronic states, 2 runs (2 to 5 atoms): 18 to 20 s each on 8 vCPUs (AMD EPYC).", "RPBE single point of a molecule in our DFT code, with a search for lower electronic states, 2 runs (2 to 5 atoms): 9 to 12 s each on 8 vCPUs (AMD EPYC).", "HSE06-D3(BJ) single point of a molecule in our DFT code, with a search for lower electronic states (2 atoms): 19 s on 8 vCPUs (AMD EPYC).", "ωB97M-V single point of a molecule in our DFT code, with a search for lower electronic states (2 atoms): 66 s on 8 vCPUs (AMD EPYC).", "HSE06-D3(BJ) single point in our DFT code, with a search for lower electronic states (155 atoms): 22 s on one H100.", "ωB97M-V single point in our DFT code, with a search for lower electronic states, 2 runs (155 atoms): 62 to 63 s each on one H100.", "HSE06-D3(BJ) single point of a molecule in our DFT code, with a search for lower electronic states (18 atoms): 14 s on one H100.", "ωB97M-V single point of a molecule in our DFT code, with a search for lower electronic states (18 atoms): 25 s on one H100.", "r²SCAN+rVV10 single point of the bulk crystal in our DFT code, with a search for lower electronic states (30 atoms): 18 s on 16 vCPUs (AMD EPYC).", "rev-vdW-DF2 single point of the bulk crystal in our DFT code, with a search for lower electronic states (30 atoms): 11 s on 16 vCPUs (AMD EPYC).", "RPBE single point of the bulk crystal in our DFT code, with a search for lower electronic states (30 atoms): 10 s on 16 vCPUs (AMD EPYC).", "HSE06-D3(BJ) single point of the bulk crystal in our DFT code, with a search for lower electronic states (30 atoms): 23 s on one H200.", "ωB97M-V single point of the bulk crystal in our DFT code, with a search for lower electronic states (30 atoms): 36 s on one H200."]}